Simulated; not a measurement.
{"film": "MoSi2", "face": "tetragonal MoSi₂(112)", "precursor": "Mo(C6H6)2", "co_reactants": ["SiH4"], "abbreviations": {"C6H6": "benzene, C6H6"}, "about": "A calculated cycle of thermal atomic layer deposition (ALD), in growth on one face of the film itself, so it says nothing of nucleation on another material. Its values are calculated, and use a measurement only where they say so. The precursor and the process may never have been tried, and volatility wasn't calculated. * marks an adsorbed species, (g) a gas and (s) a solid. Formulas show which atoms are joined, and no multiple bonds.", "caveat": "In rev-vdW-DF2's tests of this slab with Cl, CO and an adatom, a finer k-mesh than the energies' moved an energy of adsorption by up to 0.02 eV (1.8%), a wider cell (where the site was the same) by 0.03 eV (2.3%), and more held layers by 0.09 eV (7.4%), where the percentages are of those energies' mean size. Its outer atoms shift off their symmetric places, in patterns that lie within 0.02 eV a cell of one another. The film is taken to be this form of the crystal, though it may grow in another, or be amorphous.", "series": ["Thermal ALD on tetragonal MoSi₂(112) with SiH4, in which the metal's precursor changes", "Thermal ALD on tetragonal MoSi₂(112) from Mo(C6H6)2, in which the co-reactant changes", "Thermal ALD from Mo(C6H6)2 and SiH4, in which the film or its face changes"], "conditions": "Mo(C6H6)2 at 10 Pa for 2 s, then SiH4 at 100 Pa for 10 s, each followed by 5 s in vacuum.", "method": {"slab": "The slab was cut from the crystal at rev-vdW-DF2's lattice (a = 3.215, c = 7.867 Å), and is 8.3 Å thick, with its lowest 57% of atoms held and Si outermost. In rev-vdW-DF2 it had the lowest surface energy of 19 endings of 9 low-index faces that aren't polar, each in its smallest cell, at chemical potentials midway between those of the film's equilibria with its two neighbouring solids.", "dft": "Plane-wave PAW DFT in our DFT code. Each adsorbed fragment and each step was calculated alone on a slab about 11 to 14 Å wide. Learned potentials proposed poses and paths, and rev-vdW-DF2 gave the structures and the adsorbates' harmonic vibrations. r²SCAN+rVV10, optB88-vdW and RPBE are single points on those. optB88-vdW is close kin to rev-vdW-DF2, so their agreement shows little. RPBE has no dispersion, and can leave a molecule unbound on those structures, which acts as a false barrier to its landing, so its kinetics means little for bulky precursors.", "network": "The steps were listed by rule: the loss of each ligand, the scissions of small fragments, chosen transfers of H and of ligands, and the ways to volatile products. A step outside that list may be faster. A metal complex or silane that any of our cycles doses is taken only in the pose in which it lands, even where a step makes it on the face. Some have a form that is lower by 0.2 to about 2 eV, so such a step can be far too slow. A larger ligand breaks down only by the one or two routes that a rough search with the learned potential PET-MAD found easiest, and takes H in one order. That choice matters: for one Ru precursor, adding other cycles' carbon fragments cut the growth 7 to 600 times, and the precursor's own deposition thousands of times.", "rates": "Harmonic transition-state theory, on the adsorbates' own modes less a saddle's lowest, with those under 50 cm⁻¹ raised to that, and ideal gases with their full entropy. There's no tunnelling, and equivalent paths count once. Diffusion and a molecule's landing in its adsorbed state are assumed to have no barrier. An atom joins or leaves a solid, with no barrier, as a bare adatom. On a flat face a lone one usually lies well above the solid, so the last ligand may leave more easily at a real step or island. A metal atom can also do so with one of the face's O, as at a kink, and in a further run with one halogen. Either can give etching, which may or may not be real. Where DFT's layers of a compound film's own elements, or of Al or Zn, gather into islands, atoms also pass straight between those and the solids, which can speed etching as well as growth, though a step's values are a lone adatom's. Other atoms first have to leave theirs.", "simulation": "Our own mean-field rate equations, with 15 sites a nm² and nothing fitted to measurements, ran from the clean face for up to 100 cycles. Residues can go on building up for thousands, so even a growth that isn't marked as still changing may later fall, or stop. By-products never return, one with a metal, Si or B but no C or H leaves no faster than its vapour pressure in that functional allows (where it isn't also a reactant, and the calculated solids and 100 Pa of O2 can make it up; RPBE's is often many powers of ten above the others', and can give false etching), and the face keeps its structure. In a cycle, residues stay on top and block the face, and a solid that their chemical potentials favour is only noted. The precursor was also run by itself, on the steps that all its cycles on this face share, and once more with its metal's carbides, nitrides, oxides and phosphides free to grow and one atomic layer of the film within reach. Any carbon of its own can also become graphite, with no barrier, in a third such run, and in no other. In those three its own O, and its N except on a nitride, are crowded as its other fragments are. No other solid has a surface of its own, so the model can miss the growth of an oxide that ends a real window. The cycles ended sooner only where they repeated exactly, or were very slow to integrate. Any others are marked as still changing if their deposit varied by over 5% plus 0.005 atoms a nm² in the last 30, unless they swing. A swing's mean can depend on the time steps. The metal and each calculated compound of the film's two elements can grow, with no barrier to nucleation or to mixing, though a bare metal atom reaches a compound only through its pure solid, and one atomic layer of the earlier film can react in each cycle, or in the whole of a reactant's run by itself. Many windows rest on that depth. Si or B that nothing takes up stays adsorbed, so its dose limits itself by assumption. Bare foreign adatoms that are under 1e-20 a site name no solid, unless the face also holds islands of them, or bare carbon chains.", "crowding": "A fragment's binding weakens as in DFT's layers of it, or of one with the same two or more atoms other than H, and steeply beyond the densest, which a small cell can make too sharp for a large ligand. Any other, and NH3, is raised by the layer's spreading pressure times its van der Waals footprint, and if it's volatile by at most its binding. Any attraction in DFT's layers is left out, unless single atoms gather into islands. A gas with a calculated vapour pressure counts as volatile above 1e-4 Pa, a sharp switch that can itself start or stop the growth. Only this cycle's own layers lend their curves, so another cycle on this face may crowd the same fragment differently. A molecule that may lie on top of the layer takes almost no room, so one that evaporates slowly can pile up past a layer. A metal complex's saddle is raised as its reactants are, and any other by the mean of its two sides. There are no hydrogen bonds between unlike species, so NH3 and H2O are hindered too much. In 5678 of our rev-vdW-DF2 calculations of a fragment or a saddle in a layer of another, made after this rule was chosen, the mean rise was 0.52 eV, and 0.80 eV by this rule, whose mean error was 0.50 eV (77% of the rises' mean size). 40% of those layers were of O, CO, Cl or F, and 75% on pure metals. A full layer can jam, since a step's products need their whole size in it, which can give a false lack of growth. Growth can be very sensitive to those sizes: making one residue 7% smaller cut one cycle's a hundredfold, and giving fragments that differ only in H their own sizes, in place of one, moved some onsets by over 200 K, in several functionals alike. The model also assumes that H crowds only H, that bare metal atoms crowd only each other, that a co-reactant's own O, N, halogen, Si, B, Al or Zn species crowd only each other (but for O beside a halide or oxide precursor), and that all the rest crowd each other. In DFT's layers those groups do crowd each other. The assumption stands in for a real layer's defects and for reactions on top of it, so the groups' amounts can add up to more than a real face holds. One further run has a single group. Where a layer was calculated in two cells, and its lone fragment binds more strongly in the wider one than in the narrower, that gain is left out, as is any smaller repulsion."}, "checks_against_measurements": ["This model missed our pass mark against published processes (70% of each outcome right, and temperatures within 50 K, better than guessing their median and 75% in order). So did an earlier version, whose cases guided its changes. It ran at its own doses, on flat faces, and is fitted to no case, but wasn't built blind to any. Growth counted, self-limited or not, at any temperature that the paper tried, unless one foreign solid stayed favoured. The figures are rev-vdW-DF2's. Its new cases are too few for a pass. Of 6 processes that grew the metal, it grew it in 3, but all of those are just old cases with one more dose. In 6 that grew an oxide or a nitride, it grew no metal, but nothing else either. For 7 precursors, its temperatures of decomposition were a mean 219 K from the published ones (42% of the absolute temperature; +162 K with its sign), or 120 K (23%; +40 K) if their carbon can become graphite, against 85 K for guessing their median. Many of the published ones are only upper bounds, and one is disputed. On the old cases, which are no test of the changes, it grew the metal in 19 of the 24 that did (RPBE in 4, and rev-vdW-DF2 in 2 if every adsorbate crowds every other), and wrongly in 3 of the 11 that didn't. It was off by 78 K (16%; +58 K) in 18 lowest reported temperatures of growth, against 47 K for guessing, and by 267 K (50%; +255 K) in 8 of decomposition, or 126 K (24%; +37 K) with graphite, against 86 K. Temperatures outside 50 to 650 °C count as those ends, and without graphite 9 of the 15 precursors didn't decompose below 650 °C. Most of the processes that grew the metal burn the ligands of Ru, Rh or Ir, and none confirms the model's growth from a chloride, or of a silicide or an aluminide.", "Against the tabulated enthalpies of 26 whole reactions of 12 precursors (halides, carbonyls and RuO₄), for each molecule of precursor, the mean absolute error was 1.57 eV (47% of the mean size) in rev-vdW-DF2, 1.59 (47%) in r²SCAN+rVV10, 1.94 (57%) in optB88-vdW and 1.76 (52%) in RPBE. Every one was too far uphill in every method, so the methods' spread doesn't show this error. VASP repeated three of them in all but RPBE, and was a further 0.05 to 0.36 eV uphill (2% to 13% of the error). In rev-vdW-DF2, 93 differences between them of over 0.3 eV (5.1 on average) were 15% off, and 95% had the right sign. So rev-vdW-DF2 missed our pass mark (0.5 eV and 15%). For 3 that burn two precursors' ligands, the mean absolute error was 5.53 eV (8.9% of the mean size) in rev-vdW-DF2, 4.46 (7.1%) in r²SCAN+rVV10, 5.67 (9.1%) in optB88-vdW and 4.88 (7.8%) in RPBE. So rev-vdW-DF2 missed our pass mark (the same).", "Against 15 barriers of small molecules on Ru, Rh, Ir and NiAl, derived from measurements (three are those of functionals that match molecular beams, one of them RPBE), the mean absolute error was 0.41 eV (46% of the mean size) in rev-vdW-DF2, 0.50 (55%) in r²SCAN+rVV10, 0.35 (39%) in optB88-vdW and 0.16 (18%) in RPBE. On average rev-vdW-DF2 put the 7 from the gas 0.56 eV (77%) too low, the 5 splittings on the surface 0.29 eV (31%) too low and the 3 recombinations 0.28 eV (22%) too high. In rev-vdW-DF2, 29 differences between them of over 0.2 eV (0.87 on average) were 58% off, and 86% had the right sign. So rev-vdW-DF2 missed our pass mark (0.2 eV and 25%, with differences under 50% off and 85% right in sign). RPBE met it. Trends between faces are barely tested. No measured case had a halogen, a precursor or a large ligand, or was on Mo or a silicide.", "Against 9 binding energies of H, O and small molecules on Ru, Rh and Ir, derived from measurements, the mean absolute error was 0.33 eV (29% of the mean size) in rev-vdW-DF2, 0.49 (43%) in r²SCAN+rVV10, 0.33 (29%) in optB88-vdW and 0.29 (25%) in RPBE. In rev-vdW-DF2, all of them were too strong. RPBE's error is mostly that of NH₃ and two alkanes, which it binds too weakly or not at all. In rev-vdW-DF2, 7 differences between them of over 0.2 eV (0.61 on average) were 25% off, and 100% had the right sign. So rev-vdW-DF2 missed our pass mark (0.2 eV and 25%, with differences under 50% off and 85% right in sign). Trends between faces are barely tested. No measured case had a halogen, a precursor or a large ligand, or was on Mo or a compound."], "this_network": {"fragments": 47, "steps": {"with a saddle": 54, "with no saddle on their lowest proposed path": 1, "with an estimated top": 3}, "layers": 11}, "how_steps_are_given": "Each functional's list is the reaction energy and the barrier (electronic, in eV), and log10 of the rate constant per second at 200, 300 and 400 °C. All are for the bare face, and count from reactants that lie apart, so crowding changes them. A rate is the constant times each reactant's coverage, and a landing's is for one site at its dose's pressure. The bonds and the prefactor are rev-vdW-DF2's, and the prefactor goes with the electronic barrier at 300 °C. The lists of fastest steps rank only scissions, chosen transfers and desorption, and not additions or most other reverse steps, which may be faster.", "cycle": {"simulation": "rev-vdW-DF2's at 400 °C", "outcome": "self-limited growth", "its last cycle's balance for each Mo atom, to two figures, without traces but with side reactions, which an endless supply of gas can make huge": "Mo(C6H6)2(g) + 2 SiH4(g) → MoSi2(s) + 2 C6H6(g) + 4 H2(g)", "route": "One closed route along that cycle's net flows, for one unit of MoSi2. Others run beside it, so its net reaction needn't be the balance.", "net": {"reaction": "Mo(C6H6)2(g) + 2 SiH4(g) → MoSi2(s) + 2 C6H6(g) + 4 H2(g)", "electronic energy, and free energy at 200, 300 and 400 °C with each gas at 1 bar, in eV": {"rev-vdW-DF2": [-3.28, -5.04, -5.38, -5.73], "r²SCAN+rVV10": [-3.3, -5.05, -5.39, -5.75], "optB88-vdW": [-2.95, -4.71, -5.05, -5.4], "RPBE": [-3.23, -4.98, -5.33, -5.68]}, "agreement": "The functionals agree on the sign at 300 °C, where they differ by up to 0.34 eV, or 6% of its mean size.", "by_other_methods": {"about": "Enthalpy at 298 K, partly from measurement. The gases and the solid's free atoms are in each method, in Gaussians, with rev-vdW-DF2's vibrations. The atoms condense by their elements' measured enthalpies of sublimation (CRC Handbook, 2000), and a compound forms from its elements in rev-vdW-DF2. It has no spin–orbit coupling, whose lowering of a heavy atom would put deposition further downhill. No rate or simulation uses it. Against the tabulated enthalpies of 12 reductions of gaseous halides and oxides by H₂, the mean absolute error was 0.46 eV (20% of the mean size) in ωB97M-V, 0.55 (23%) in ωB97M(2) and 0.35 (15%) in CCSD(T). So ωB97M-V missed our pass mark (0.5 eV and 15%). On the 26 reactions by which the slabs' methods were checked, the mean absolute error was 0.72 eV (21% of the mean size) in ωB97M-V, 0.85 (25%) in ωB97M(2) and 0.32 (9.4%) in CCSD(T). On the 3 that burn ligands, the mean absolute error was 1.68 eV (2.7% of the mean size) in ωB97M-V, 1.68 (2.7%) in ωB97M(2) and 0.32 (2.1%) in CCSD(T) (on the 1 that gave a value). No scored case had Rh or Ir.", "enthalpy_at_25_°C_eV": {"CCSD(T)": -3.64, "ωB97M-V": -3.88, "ωB97M(2)": -3.07}}}, "doses": [{"dose": "Mo(C6H6)2", "sum": "Mo(C6H6)2(g) + 2 Si* → MoSi2(s) + 2 C6H6(g)", "steps": [{"step": "Mo(C6H6)2(g) → Mo(C6H6)2*", "rev-vdW-DF2": [-1.04, 0.0, 3.7, 3.7, 3.6], "r²SCAN+rVV10": [-1.11, 0.0, 3.7, 3.7, 3.6], "optB88-vdW": [-1.15, 0.0, 3.7, 3.7, 3.6], "RPBE": [0.18, 0.18, -3.2, -2.6, -2.1]}, {"step": "Mo(C6H6)2* → Mo(cyclo[CCHCHCHCHCH])(C6H6)* + H*", "note": "Its lowest proposed path had no saddle. Any further barrier is the height of a pose on that path over the lowest one.", "rev-vdW-DF2": [-1.95, 0.56, 7.8, 8.7, 9.3], "r²SCAN+rVV10": [-2.23, 0.47, 8.8, 9.5, 10.0], "optB88-vdW": [-2.04, 0.62, 7.2, 8.2, 8.8], "RPBE": [-1.79, 0.61, 7.3, 8.3, 8.9], "log10_prefactor": 13.6}, {"step": "Mo(cyclo[CCHCHCHCHCH])(C6H6)* → Mo(C6H6)* + cyclo[CCHCHCHCHCH]*", "note": "Its top isn't a converged saddle, but is held where a learned potential's was.", "rev-vdW-DF2": [-1.55, 5.4, 6.7, 7.6], "r²SCAN+rVV10": [-1.63, 0.77, 4.5, 5.9, 6.9], "optB88-vdW": [-1.39, 0.67, 5.6, 6.9, 7.7], "RPBE": [-1.75, 0.64, 5.9, 7.1, 7.9], "log10_prefactor": 12.7}, {"step": "Mo(C6H6)* → Mo(cyclo[CCHCHCHCHCH])* + H*", "rev-vdW-DF2": [-0.16, 1.92, -5.6, -2.3, 0.0], "r²SCAN+rVV10": [-0.24, 2.02, -6.7, -3.2, -0.8], "optB88-vdW": [-0.17, 1.93, -5.7, -2.4, -0.1], "RPBE": [-0.12, 1.96, -6.0, -2.7, -0.3], "bonds_at_the_saddle": "C–H 1.84 Å", "log10_prefactor": 14.6}, {"step": "Mo(cyclo[CCHCHCHCHCH])* → Mo* + cyclo[CCHCHCHCHCH]*", "note": "Its top is the highest of several saddles.", "rev-vdW-DF2": [1.58, 1.76, -4.9, -1.6, 0.7], "r²SCAN+rVV10": [1.67, 1.9, -6.3, -2.8, -0.4], "optB88-vdW": [1.35, 1.62, -3.4, -0.4, 1.7], "RPBE": [0.93, 1.71, -4.3, -1.2, 1.1], "bonds_at_the_saddle": "Mo–C 2.37 Å", "log10_prefactor": 13.9}, {"step": "cyclo[CCHCHCHCHCH]* + H* → C6H6*", "times": "2", "rev-vdW-DF2": [0.31, 1.61, -3.4, -0.5, 1.5], "r²SCAN+rVV10": [0.42, 1.77, -5.1, -1.9, 0.3], "optB88-vdW": [0.4, 1.7, -4.4, -1.4, 0.8], "RPBE": [0.83, 1.71, -4.5, -1.4, 0.7], "bonds_at_the_saddle": "C–H 1.39 Å", "log10_prefactor": 13.6}, {"step": "C6H6* → C6H6(g)", "times": "2", "rev-vdW-DF2": [0.87, 0.87, 8.4, 9.9, 10.9], "r²SCAN+rVV10": [0.94, 0.94, 7.6, 9.2, 10.3], "optB88-vdW": [0.87, 0.87, 8.3, 9.8, 10.9], "RPBE": [-0.23, 0.0, 13.0, 13.1, 13.1], "log10_prefactor": 17.5}, {"step": "Mo* → Mo(s)", "reaction_energy_eV": {"rev-vdW-DF2": -0.7, "r²SCAN+rVV10": -0.64, "optB88-vdW": -0.71, "RPBE": -0.48}}, {"step": "1/2 Mo(s) + Si* → 1/2 MoSi2(s)", "times": "2", "reaction_energy_eV": {"rev-vdW-DF2": -0.72, "r²SCAN+rVV10": -0.85, "optB88-vdW": -0.66, "RPBE": -0.72}}]}, {"dose": "SiH4", "sum": "2 SiH4(g) → 4 H2(g) + 2 Si*", "steps": [{"step": "SiH4(g) → SiH4*", "times": "2", "rev-vdW-DF2": [-0.23, 0.0, 5.2, 5.1, 5.1], "r²SCAN+rVV10": [-0.22, 0.0, 5.2, 5.1, 5.1], "optB88-vdW": [-0.28, 0.0, 5.2, 5.1, 5.1], "RPBE": [0.1, 0.1, 3.1, 3.6, 3.9]}, {"step": "SiH4* → SiH3* + H*", "times": "2", "rev-vdW-DF2": [-1.08, 0.46, 6.4, 7.2, 7.7], "r²SCAN+rVV10": [-1.25, 0.39, 7.2, 7.8, 8.3], "optB88-vdW": [-1.06, 0.55, 5.5, 6.4, 7.0], "RPBE": [-1.09, 0.6, 5.0, 6.0, 6.7], "bonds_at_the_saddle": "Si–H 1.83 Å", "log10_prefactor": 11.2}, {"step": "SiH3* → SiH2* + H*", "times": "2", "rev-vdW-DF2": [-0.35, 0.28, 8.9, 9.3, 9.6], "r²SCAN+rVV10": [-0.47, 0.24, 9.2, 9.6, 9.9], "optB88-vdW": [-0.28, 0.4, 7.5, 8.2, 8.7], "RPBE": [-0.2, 0.49, 6.6, 7.4, 8.0], "bonds_at_the_saddle": "Si–H 1.99 Å", "log10_prefactor": 11.7}, {"step": "SiH2* → SiH* + H*", "times": "2", "rev-vdW-DF2": [-0.22, 0.57, 6.9, 7.9, 8.6], "r²SCAN+rVV10": [-0.29, 0.65, 6.1, 7.3, 8.1], "optB88-vdW": [-0.13, 0.63, 6.4, 7.4, 8.2], "RPBE": [-0.25, 0.64, 6.2, 7.3, 8.1], "bonds_at_the_saddle": "Si–H 2.00 Å", "log10_prefactor": 13.0}, {"step": "SiH* → Si* + H*", "times": "2", "rev-vdW-DF2": [-0.4, 0.44, 8.8, 9.6, 10.1], "r²SCAN+rVV10": [-0.34, 0.53, 7.9, 8.8, 9.5], "optB88-vdW": [-0.42, 0.46, 8.6, 9.4, 10.0], "RPBE": [-0.44, 0.44, 8.8, 9.6, 10.1], "bonds_at_the_saddle": "Si–H 1.57 Å", "log10_prefactor": 13.4}, {"step": "2 H* → H2*", "times": "4", "rev-vdW-DF2": [0.98, 1.68, -3.9, -0.9, 1.2], "r²SCAN+rVV10": [1.19, 1.86, -5.8, -2.5, -0.1], "optB88-vdW": [1.0, 1.76, -4.7, -1.6, 0.6], "RPBE": [0.97, 1.75, -4.6, -1.5, 0.7], "bonds_at_the_saddle": "H–H 0.95 Å", "log10_prefactor": 13.8}, {"step": "H2* → H2(g)", "times": "4", "rev-vdW-DF2": [0.06, 0.06, 11.5, 11.4, 11.4], "r²SCAN+rVV10": [0.06, 0.06, 11.5, 11.5, 11.4], "optB88-vdW": [0.08, 0.08, 11.3, 11.3, 11.2], "RPBE": [-0.02, 0.0, 12.3, 12.1, 12.0], "log10_prefactor": 12.0}]}]}, "competing_reactions": {"fastest_steps_of_each_reactant_and_ligand": {"Mo(C6H6)2*": [{"step": "Mo(C6H6)2* → Mo(cyclo[CCHCHCHCHCH])(C6H6)* + H*", "values": "as above"}, {"step": "Mo(C6H6)2* → Mo(C6H6)2(g)", "rev-vdW-DF2": [1.04, 1.04, 6.9, 8.6, 9.8], "r²SCAN+rVV10": [1.11, 1.11, 6.2, 8.0, 9.2], "optB88-vdW": [1.15, 1.15, 5.8, 7.7, 8.9], "RPBE": [-0.18, 0.0, 13.0, 13.1, 13.1], "log10_prefactor": 17.8}, {"step": "Mo(C6H6)2* → Mo(C6H6)* + C6H6*", "note": "Its top isn't a converged saddle, but is held where a learned potential's was.", "rev-vdW-DF2": [-3.19, -8.3, -4.6, -1.9], "r²SCAN+rVV10": [-3.44, 2.14, -8.7, -4.9, -2.2], "optB88-vdW": [-3.04, 2.06, -7.8, -4.2, -1.6], "RPBE": [-2.7, 2.03, -7.5, -3.9, -1.4], "log10_prefactor": 14.0}], "SiH4*": [{"step": "SiH4* → SiH4(g)", "rev-vdW-DF2": [0.23, 0.23, 11.5, 11.7, 11.8], "r²SCAN+rVV10": [0.22, 0.22, 11.5, 11.8, 11.9], "optB88-vdW": [0.28, 0.28, 11.0, 11.3, 11.5], "RPBE": [-0.1, 0.0, 13.0, 13.1, 13.1], "log10_prefactor": 13.7}, {"step": "SiH4* → SiH3* + H*", "values": "as above"}], "C6H6*": [{"step": "C6H6* → C6H6(g)", "values": "as above"}, {"step": "C6H6* → cyclo[CCHCHCHCHCH]* + H*", "rev-vdW-DF2": [-0.31, 1.3, 2.0, 4.3, 5.8], "r²SCAN+rVV10": [-0.42, 1.35, 1.5, 3.8, 5.4], "optB88-vdW": [-0.4, 1.31, 1.9, 4.1, 5.7], "RPBE": [-0.83, 0.88, 6.5, 7.9, 8.9], "bonds_at_the_saddle": "C–H 1.39 Å", "log10_prefactor": 15.7}]}, "the_precursor_alone": {"about": "One dose and purge of the precursor on the clean face at 400 °C, in rev-vdW-DF2's simulation.", "gases_given_off_less_taken_up_per_nm2": {"Mo(C6H6)2(g)": -2.3, "C6H6(g)": 2.2, "H2(g)": 1.2}, "left_on_each_nm2": {"Mo(cyclo[CCHCHCHCHCH])*": 2.4, "H*": 0.083, "cyclo[CCHCHCHCHCH]*": 0.078}, "one_of_its_routes": "Mo(C6H6)2(g) → Mo(cyclo[CCHCHCHCHCH])* + C6H6(g) + 1/2 H2(g)", "steps": [{"step": "Mo(C6H6)2(g) → Mo(C6H6)2*", "values": "as above"}, {"step": "Mo(C6H6)2* → Mo(cyclo[CCHCHCHCHCH])(C6H6)* + H*", "values": "as above"}, {"step": "Mo(cyclo[CCHCHCHCHCH])(C6H6)* → Mo(C6H6)* + cyclo[CCHCHCHCHCH]*", "values": "as above"}, {"step": "Mo(C6H6)* → Mo(cyclo[CCHCHCHCHCH])* + H*", "values": "as above"}, {"step": "cyclo[CCHCHCHCHCH]* + H* → C6H6*", "values": "as above"}, {"step": "C6H6* → C6H6(g)", "values": "as above"}, {"step": "2 H* → H2*", "times": "1/2", "values": "as above"}, {"step": "H2* → H2(g)", "times": "1/2", "values": "as above"}]}, "by_thermodynamics": {"about": "Each reactant's most favourable overall reaction by itself or with the film, whatever its rate, among the calculated solids and this network's gases, by rev-vdW-DF2's free energy at 300 °C.", "Mo(C6H6)2": {"reaction": "8/3 MoSi2(s) + Mo(C6H6)2(g) → 11/3 MoC(s) + 16/3 SiC(s) + 3 CH4(g)", "electronic energy, and free energy at 200, 300 and 400 °C with each gas at 1 bar, in eV": {"rev-vdW-DF2": [-5.93, -7.23, -7.42, -7.61], "r²SCAN+rVV10": [-6.38, -7.68, -7.87, -8.06], "optB88-vdW": [-6.71, -8.01, -8.2, -8.39], "RPBE": [-3.21, -4.51, -4.71, -4.9]}, "agreement": "The functionals agree on the sign at 300 °C, where they differ by up to 3.49 eV, or 50% of its mean size."}, "SiH4": {"reaction": "SiH4(g) → Si(s) + 2 H2(g)", "electronic energy, and free energy at 200, 300 and 400 °C with each gas at 1 bar, in eV": {"rev-vdW-DF2": [-0.24, -0.74, -0.84, -0.94], "r²SCAN+rVV10": [-0.18, -0.78, -0.88], "optB88-vdW": [-0.2, -0.7, -0.8, -0.9], "RPBE": [0.0, -0.51, -0.6, -0.7]}}}, "decomposition_in_the_gas": {"method": "Single points in Gaussian bases in our DFT code, on PBE0-D3(BJ) structures, for the single steps that a search with the learned potential OrbMol-v2 found likeliest. Saddles have transition-state theory's rates, and bonds that break without one a ceiling, from rejoining at every collision. The rates are for 10 Pa of the vapour in 100 Pa of N2, and are forward ones alone, so less is lost where the products rejoin. Surfaces, chains and routes of several steps aren't counted, and can be far faster. Against 5 measured rates of silanes' and aluminium alkyls' eliminations at high pressure, the rates were off by a mean factor of 18.1 in ωB97M-V, 19.8 in PBE0-D3(BJ) and 86.0 in r²SCAN-D4. As free-energy barriers, in ωB97M-V, 8 differences between them of over 0.2 eV (0.68 on average) were 29% off, and 100% had the right sign. So ωB97M-V missed our pass mark (tenfold, with differences under 50% off and 85% right in sign). No transition metal's rate was checked, nor the slowing at low pressure. These rates aren't in the simulation.", "Mo(C6H6)2": {"fastest_at_400_°C": "Mo(C6H6)2 → Mo(C6H6) + C6H6", "doubts": ["Some of these results are doubtful; see the notes after them."], "log10 of a ceiling on the calculated channels' forward rate per second at 200, 300 and 400 °C": {"ωB97M-V": [-17.1, -10.8, -6.5], "PBE0-D3(BJ)": [-18.5, -12.0, -7.5], "r²SCAN-D4": [-19.0, -12.4, -7.8], "ωB97M(2)": [-22.4, -15.2, -10.2], "CCSD(T)": [-21.3, -14.3, -9.4]}, "notes_on_the_results": {"doubts": ["ωB97M-V's energy of Mo(C6H6)2 → Mo(C6H6) + C6H6 is 38 kJ/mol below CCSD(T)'s 370 (both electronic), so the main value is unsure."]}}, "SiH4": {"fastest_at_400_°C": "SiH4 → SiH2 + H2", "doubts": ["This molecule is one of the check's. At 837 °C and high pressure, ωB97M-V's rate for single molecules is 7.4 times too slow."], "log10 of the calculated channels' forward rate per second at 200, 300 and 400 °C": {"ωB97M-V": [-13.9, -9.4, -6.3], "PBE0-D3(BJ)": [-14.8, -10.2, -6.9], "r²SCAN-D4": [-15.2, -10.5, -7.2], "ωB97M(2)": [-14.9, -10.2, -7.0], "CCSD(T)": [-14.4, -9.8, -6.7]}}}}, "simulated_growth": {"about": "Simulated every 25 °C. Growth is the metal's atoms a nm² in the last cycle, and counts from 0.15. It's unlimited, as in chemical vapour deposition, if it's over 30 or if a dose of the precursor by itself still deposits over a quarter as much after 200 to 1,900 s of it, on the shared steps, which lack any traps or routes that this cycle's add. That deposit may then still be changing, by tenfold or more. What one reactant deposits otherwise is named at about that share, and etching is a net loss of the metal. Such rates assume an endless supply of gas. Self-limited growth needn't be saturated, since the cycle may clear the residues that stop a reactant by itself. A window is where growth is self-limited, the metal's share of the deposit is within 9 at.% of the film's, the precursor doesn't go on depositing with its residues, and no foreign solid is named. One is named only if it's favoured at the end of every dose (in unlimited growth, of the precursor's), among the elements and the incomplete set of compounds, nearly all binary, that were calculated. The face also has to hold over one atom a nm² of each of its foreign elements, even if only in whole ligands, so a solid may be favoured within a window too. Of several, the one that gains most for each of its atoms is named, though another may be more stable. All four functionals put every checked deposition from a halide, a carbonyl or RuO4 too far uphill, by about half of its enthalpy's mean size, so a lack of growth, or etching, may be false even where they agree.", "doubt": "Any metal from the precursor by itself grows at this compound face's rates, though it would soon cover the face, so such growth may be false. The precursor's carbon has no sink in the model's main runs, so any that stays shuts the face, and limits the growth by assumption. A lack of deposition by the precursor alone, or a window's upper end, is therefore no sign that it's stable. In the other limit, if its carbon can also become graphite with no barrier, which may be too easy, the precursor alone still stops up to 650 °C in rev-vdW-DF2. Other residues, or fragments that don't reach bare C, can still shut the face, so that is no sign of stability either. Near or below the simulated amounts of Si*, DFT's layers rebuild the face or react, so their saturation is unsure, and a real face may go on reacting. Whether rev-vdW-DF2 has a window rests on which adsorbates are assumed to crowd each other.", "rev-vdW-DF2": {"outcomes": {"50 to 200 °C": "no growth of MoSi2", "225 to 275 °C": "no growth of MoSi2, with solid SiC favoured", "300 to 350 °C": "self-limited growth, with solid SiC favoured", "375 to 650 °C": "self-limited growth"}, "°C": [100, 150, 200, 250, 300, 350, 400], "Mo in a cycle": [0, 0, 0, 0.0066, 0.2, 1.4, 2.8], "Si in a cycle": [0, 0, 0, 0.013, 0.4, 2.8, 5.6], "Mo from the precursor alone, with no sink for its carbon": [0, 0, 0, 0, 0, 0, 0], "Mo from the precursor alone, if its residues can form solids, and its carbon graphite, with no barrier": [0, 0, 0, 0, 0, 0, 0], "C left in broken ligands by its first dose": [7.8, 7.8, 7.8, 7.7, 7.0, 8.1, 14], "at_275_°C_where_the_cycles_give_no_growth": {"left_on_each_nm2": {"Si*": 8.3, "Mo(C6H6)*": 1.9, "H*": 1.2, "Mo(cyclo[CCHCHCHCHCH])*": 0.43}, "most_limiting_step": "Mo(C6H6)* → Mo(cyclo[CCHCHCHCHCH])* + H*, in the dose and purge of SiH4. Its barrier on the bare face is 1.92 eV. Made ten times faster both ways, it raises the growth a few cycles later from 0.043 to 0.14, the most of 13 tried that pile up no residue. Over the last 20 of 200 more cycles the mean growth is 0.14 with that haste, and 0.042 without."}}, "r²SCAN+rVV10": {"outcomes": {"50 to 275 °C": "no growth of MoSi2", "300 to 325 °C": "no growth of MoSi2, with solid SiC favoured", "350 to 400 °C": "self-limited growth, with solid SiC favoured", "425 to 450 °C": "self-limited growth", "475 to 550 °C": "self-limited growth, with solid SiC favoured", "575 to 650 °C": "self-limited growth"}, "°C": [100, 150, 200, 250, 300, 350, 400], "Mo in a cycle": [0, 0, 0, 0, 0.022, 0.35, 1.6], "Si in a cycle": [0, 0, 0, 0, 0.043, 0.7, 3.2], "Mo from the precursor alone, with no sink for its carbon": [0, 0, 0, 0, 0, 0.0071, 0], "Mo from the precursor alone, if its residues can form solids, and its carbon graphite, with no barrier": [0, 0, 0, 0, 0, 0.0071, 0], "still_changing_in_the_last_cycle": "550 °C", "C left in broken ligands by its first dose": [7.8, 7.8, 7.8, 7.8, 7.8, 7.5, 11], "at_325_°C_where_the_cycles_give_no_growth": {"left_on_each_nm2": {"Si*": 17, "Mo(C6H6)*": 1.4, "H*": 1.4, "Mo(cyclo[CCHCHCHCHCH])*": 0.63}, "most_limiting_step": "Mo(C6H6)* → Mo(cyclo[CCHCHCHCHCH])* + H*, in the dose and purge of SiH4. Its barrier on the bare face is 2.02 eV. Made ten times faster both ways, it raises the growth a few cycles later from 0.095 to 0.21, the most of 12 tried that pile up no residue. Over the last 20 of 200 more cycles the mean growth is 0.21 with that haste, and 0.094 without."}}, "optB88-vdW": {"outcomes": {"50 to 200 °C": "no growth of MoSi2", "225 to 275 °C": "no growth of MoSi2, with solid SiC favoured", "300 to 350 °C": "self-limited growth, with solid SiC favoured", "375 to 650 °C": "self-limited growth"}, "°C": [100, 150, 200, 250, 300, 350, 400], "Mo in a cycle": [0, 0, 0, 0.0072, 0.2, 1.3, 2.6], "Si in a cycle": [0, 0, 0, 0.014, 0.4, 2.6, 5.2], "Mo from the precursor alone, with no sink for its carbon": [0, 0, 0, 0, 0, 0, 0], "Mo from the precursor alone, if its residues can form solids, and its carbon graphite, with no barrier": [0, 0, 0, 0, 0, 0, 0], "C left in broken ligands by its first dose": [7.8, 7.8, 7.8, 7.8, 7.9, 9.3, 15], "at_275_°C_where_the_cycles_give_no_growth": {"left_on_each_nm2": {"Si*": 7.3, "H*": 1.8, "Mo(C6H6)*": 1.6, "cyclo[CCHCHCHCHCH]*": 0.91}, "most_limiting_step": "Mo(C6H6)* → Mo(cyclo[CCHCHCHCHCH])* + H*, in the dose and purge of SiH4. Its barrier on the bare face is 1.93 eV. Made ten times faster both ways, it raises the growth a few cycles later from 0.042 to 0.16, the most of 12 tried that pile up no residue. Over the last 20 of 200 more cycles the mean growth is 0.11 with that haste, and 0.041 without."}}, "RPBE": {"outcomes": {"50 to 650 °C": "no growth of MoSi2"}, "°C": [100, 150, 200, 250, 300, 350, 400], "Mo in a cycle": [0, 0, 0, 0, 0, 0, 0], "Si in a cycle": [0, 0, 0, 0, 0, 0, 0], "Mo from the precursor alone, with no sink for its carbon": [0, 0, 0, 0, 0, 0, 0], "Mo from the precursor alone, if its residues can form solids, and its carbon graphite, with no barrier": [0, 0, 0, 0, 0, 0, 0], "C left in broken ligands by its first dose": [0, 0, 0, 0, 0, 0, 0], "at_400_°C_where_the_cycles_give_no_growth": {"left_on_each_nm2": {"Si*": 6.4, "H*": 0.053}, "most_limiting_step": "Mo(C6H6)2* → Mo(cyclo[CCHCHCHCHCH])(C6H6)* + H*, in the dose and purge of Mo(C6H6)2. Its barrier on the bare face is 0.61 eV. Made ten times faster both ways, it raises the growth a few cycles later from 1.3e-05 to 0.00013, the most of 11 tried that pile up no residue. Over the last 20 of 200 more cycles the mean growth is 0.00013 with that haste, and 1.3e-05 without."}}, "rev-vdW-DF2, if every adsorbate crowds every other": {"50 to 200 °C": "no growth of MoSi2", "225 to 300 °C": "no growth of MoSi2, with solid SiC favoured", "325 to 650 °C": "no growth of MoSi2"}}, "one_simulated_cycle": {"about": "Cycle 100 of rev-vdW-DF2's simulation at 400 °C, on each nm². Only the largest amounts are given.", "doses": [{"dose": "Mo(C6H6)2", "gases_given_off_less_taken_up": {"C6H6(g)": 4.1, "Mo(C6H6)2(g)": -2.8, "H2(g)": 0.8}, "left_after_its_purge": {"Si*": 3.5, "cyclo[CCHCHCHCHCH]*": 1.5}, "change_in_solids": {"MoSi2(s)": 2.8}}, {"dose": "SiH4", "gases_given_off_less_taken_up": {"H2(g)": 10, "SiH4(g)": -5.6, "C6H6(g)": 1.5}, "left_after_its_purge": {"Si*": 9.1, "H*": 0.092}, "change_in_solids": {}}]}, "simulated_window_up_to_400_°C": {"rev-vdW-DF2": "375 to 400 °C", "r²SCAN+rVV10": "none", "optB88-vdW": "375 to 400 °C", "RPBE": "none", "agreement": "The functionals disagree on whether there is one.", "rev-vdW-DF2, if every adsorbate crowds every other": "none", "what the precursor's own deposition leaves of each window if its carbon can also become graphite with no barrier": {"rev-vdW-DF2": "375 to 400 °C", "optB88-vdW": "375 to 400 °C"}, "caveat": "Within rev-vdW-DF2's window, a long dose of the precursor by itself favours solid C. It might go on decomposing on that solid, which the model can't show, so a real window may end far lower.", "solids_within_a_cycle": "At 400 °C rev-vdW-DF2 favours solid C after Mo(C6H6)2, by 0.57 eV an atom. The model keeps such atoms on top, for another dose to remove, so a real film may be less pure, or that solid.", "self-limited growth, without the window's other conditions": {"rev-vdW-DF2": "300 to 400 °C", "r²SCAN+rVV10": "350 to 400 °C", "optB88-vdW": "300 to 400 °C", "RPBE": "none"}}}